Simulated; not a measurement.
{"material": "ZnO with Cd on 8.33% of the cation sites, as a (0001) film at +1% biaxial strain", "series": ["ZnO with 4 X on cation sites, in a cell of 48 formula units, as a film at +1% strain: the element X changes", "ZnO with 4 Cd on cation sites, in a cell of 48 formula units, as a film: the strain changes", "ZnO with n Cd on cation sites, in a cell of 48 formula units, as a film at +1% strain: the number n changes"], "method": "Plane-wave PAW DFT in our DFT code, with static nuclei, in a neutral periodic cell of 48 formula units, Zn44Cd4O48. Structures were searched with the learned potential PET-MAD, which also proposed the steps, and relaxed on r²SCAN+rVV10's forces at the k-point (¼, ¼, ¼). Values in r²SCAN, PBEsol and LDA are each relaxed again in that functional, on its own lattice, and HSE06's are single points on the r²SCAN+rVV10 structures. Energies, gaps and charges are taken on four k-points that include Γ, after a search for lower electronic states, which also tries spin in the main method, and in the others if the gap is narrow. A gap is between the last filled and the first empty level there, a defect's included. The smooth cutoff is centred at 570 eV, or 510 eV in HSE06. The film is a bulk cell with no surfaces, whose plane is held at this strain from the same composition's stress-free wurtzite phase (positive is tensile). Its height is free. The cations are in one fixed quasi-random arrangement. VASP 6.6.1 repeated the r²SCAN+rVV10 points at (¼, ¼, ¼) and 600 eV. Coordinations are Hoppe's effective ones, with their weighted bond lengths. The dopants' and vacancies' sites aren't searched again in the reversed state, so it can differ in energy. Uniform reversal is a climbing elastic band on which the columns of atoms along c are held in step. The atoms are otherwise free. A barrier is its top over the starting state. That top wasn't tested for a second unstable direction, so a lower way may lie beside it. The polarisation is half the charge that a reversal moves along c, by Berry phases. Those phases, and the images' and the reversed state's energies, are at (¼, ¼, ¼). The steepest slope is the field along c at which the band's own path would run downhill throughout. Nothing is relaxed in a field, so it only estimates the intrinsic coercive field. Real films switch by nuclei and moving walls, at lower fields. The free path holds no atoms, and its barrier depends on the cell's size. It was searched with PET-MAD, on which its way between the saddles rests. The other methods have only the saddle that is highest in the main one.", "known_errors": ["The checks against measurements give mean differences, for r²SCAN+rVV10 unless another method is named. Our marks were set beforehand. A value's is in brackets, and changes between compositions or stresses have to be within 50% of their size, with 80% going the right way.", "The polarisation, against the remanent one of AlScN, AlBN, AlYN, AlGdN, GaScN and ZnMgO films: 7% off on 15 values (mark 10%); the changes are 37% off; 6 of 6 go the right way. This met our marks.", "The steepest slope of a uniform reversal's energy against its polarisation, in stress-free cells, against alloy films' coercive fields: 4.0 times as large on 9 values (mark 50%). This missed our marks. In clamped AlScN it's 6 times. Films switch by nuclei and moving walls.", "That slope's relative changes, against those of coercive fields: the changes are 39% off; 12 of 14 go the right way. This met our marks.", "Barriers have no measured values. Other dopants weren't checked, nor the effects of vacancies.", "VASP's r²SCAN+rVV10 differs by 1% on 6 barriers (of 228 meV per formula unit on average).", "In undoped crystals, on 24 barriers (of 409 meV per formula unit on average), the differences from the RPA are 3% for r²SCAN+rVV10, 4% for r²SCAN, 8% for PBEsol, 4% for LDA and 2% for HSE06.", "The free path is searched twice, the second time harder, and the lower sound one is kept. ", "Our DFT code warns that the Berry phases' mesh is coarse, but 2×2×4 k-points changed 7 polarisations by 0.2% at most.", "Another quasi-random arrangement of the dopants changed 12 uniform barriers by 4% on average, and 19 meV per formula unit at most."], "starting_state": {"r²SCAN+rVV10": {"a_A": 3.289, "c_A": 5.173, "c_over_a": 1.573, "mean_u": 0.3863, "least_and_most_buckling_of_a_column_A": [0.48, 0.62], "volume_per_cation_site_A3": 24.24, "by_element": {"Zn": {"coordination": 4.0, "bond_A": 1.976, "bader_charge_e": 1.29}, "Cd": {"coordination": 4.0, "bond_A": 2.173, "bader_charge_e": 1.22}, "O": {"coordination": 3.9, "bond_A": 1.985, "bader_charge_e": -1.28}}, "mean_stress_in_the_plane_GPa": 2.0}, "gap_eV": {"r²SCAN+rVV10": 1.05, "HSE06": 2.36}}, "uniform_reversal": {"by the layered hexagonal structure": {"motion": "Each buckled layer flattens, and buckles the other way.", "barrier_meV_per_formula_unit": {"r²SCAN+rVV10": 192.8, "r²SCAN": 194.1, "PBEsol": 194.3, "LDA": 209.5, "HSE06": 229.9, "r²SCAN+rVV10 in VASP": 197.8}, "polarisation_uC_per_cm2": {"r²SCAN+rVV10": 78.8, "r²SCAN": 78.4, "PBEsol": 79.4, "LDA": 81.6}, "steepest_slope_as_a_field_there_and_back_MV_per_cm": {"r²SCAN+rVV10": [23.0, 22.9], "r²SCAN": [23.0, 23.0], "PBEsol": [22.9, 22.9], "LDA": [24.9, 24.9]}, "reversed_state's_energy_meV_per_formula_unit": {"r²SCAN+rVV10": 0.0, "r²SCAN": 0.0, "PBEsol": 0.0, "LDA": 0.0}, "r²SCAN+rVV10": {"anions'_mean_travel_against_the_cations_A": 1.177, "effective_charge_of_an_anion_over_that_travel_e": -2.03, "images": {"charge_switched_uC_per_cm2": [0.0, 6.3, 16.0, 29.7, 45.3, 61.8, 78.8, 96.1, 112.7, 128.1, 141.7, 151.3, 157.6], "energy_meV_per_formula_unit": [0.0, 9.8, 38.9, 84.8, 136.2, 177.4, 193.1, 176.8, 135.1, 83.9, 38.6, 9.9, 0.0], "largest_force_left_eV_per_A": 0.03}}, "top": {"r²SCAN+rVV10": {"a_A": 3.289, "c_A": 4.791, "c_over_a": 1.456, "mean_u": 0.5, "least_and_most_buckling_of_a_column_A": [0.0, 0.0], "volume_per_cation_site_A3": 22.44, "by_element": {"Zn": {"coordination": 3.3, "bond_A": 1.9, "bader_charge_e": 1.3}, "Cd": {"coordination": 4.1, "bond_A": 2.138, "bader_charge_e": 1.23}, "O": {"coordination": 3.2, "bond_A": 1.91, "bader_charge_e": -1.3}}, "mean_stress_in_the_plane_GPa": -15.6}, "gap_eV": {"r²SCAN+rVV10": 1.25, "HSE06": 2.62}}}}, "lowest_free_path_found": {"search": "PET-MAD relaxed 10 paths, towards 1 reversed state. The one that was kept, by its r²SCAN+rVV10 top, began as the route by the layered hexagonal structure, taken by single columns. It has 18 high summits in PET-MAD, of which r²SCAN+rVV10 refined 1.", "barrier_meV_per_formula_unit": {"r²SCAN+rVV10": 60.0, "r²SCAN": 55.1, "PBEsol": 53.3, "LDA": 60.2, "HSE06": 53.1, "r²SCAN+rVV10 in VASP": 60.8}, "r²SCAN+rVV10": {"barrier_eV_per_cell": 2.88, "barrier_over_the_lowest_uniform_one": 0.31, "columns_at_the_top": {"under a fifth of the way": 8, "on their way": 1, "over four fifths of the way": 15}}, "top": {"r²SCAN+rVV10": {"a_A": 3.289, "c_A": 5.231, "c_over_a": 1.59, "mean_u": 0.5357, "least_and_most_buckling_of_a_column_A": [-0.65, 0.64], "volume_per_cation_site_A3": 24.51, "by_element": {"Zn": {"coordination": 3.9, "bond_A": 1.966, "bader_charge_e": 1.29}, "Cd": {"coordination": 3.9, "bond_A": 2.168, "bader_charge_e": 1.22}, "O": {"coordination": 3.8, "bond_A": 1.975, "bader_charge_e": -1.28}}, "mean_stress_in_the_plane_GPa": 0.1}, "gap_eV": {"r²SCAN+rVV10": 1.04, "HSE06": 2.36}}}, "changes": {"from": "ZnO with Cd on 8.33% of the cation sites, as a (0001) film at 0% biaxial strain", "the barrier to uniform reversal by the layered hexagonal structure, in meV per formula unit": {"r²SCAN+rVV10": -52.7, "r²SCAN": -48.9, "PBEsol": -47.1, "LDA": -53.1, "HSE06": -49.8, "methods_agree_on_the_sign": "yes"}, "the barrier on the lowest free path found, in meV per formula unit": {"r²SCAN+rVV10": -4.9, "r²SCAN": -4.1, "PBEsol": -3.9, "LDA": -4.5, "HSE06": -2.9, "methods_agree_on_the_sign": "yes"}, "the polarisation that reverses by the layered hexagonal structure, in μC/cm²": {"r²SCAN+rVV10": -4.5, "r²SCAN": -4.4, "PBEsol": -4.2, "LDA": -4.5, "methods_agree_on_the_sign": "yes"}}, "r²SCAN+rVV10_structure_at_the_top_by_the_layered_hexagonal_structure": {"cell_A": [[9.868, 0.0, 0.0], [0.0, 11.394, 0.0], [0.0, 0.0, 9.581]], "fractional_positions": {"Zn": "0.0008 0.0012 0.9724; 0.1669 0.2513 0.9728; 0.0027 0.1677 0.2179; 0.1653 0.4180 0.2193; 0.9941 0.0031 0.4706; 0.1611 0.2491 0.4697; 0.0001 0.1682 0.7253; 0.1620 0.4149 0.7225; 0.9996 0.4993 0.9695; 0.1652 0.7494 0.9716; 0.0024 0.6641 0.2184; 0.1639 0.9141 0.2195; 0.9930 0.5007 0.4737; 0.1592 0.7473 0.4718; 0.9988 0.6650 0.7257; 0.1617 0.9157 0.7232; 0.3314 0.9988 0.9717; 0.4998 0.2466 0.9718; 0.3305 0.1676 0.2174; 0.4974 0.4107 0.2190; 0.5059 0.2447 0.4699; 0.3281 0.1625 0.7253; 0.3328 0.5011 0.9702; 0.4989 0.7523 0.9717; 0.3302 0.6668 0.2180; 0.4995 0.9236 0.2193; 0.5054 0.7506 0.4723; 0.3315 0.6749 0.7258; 0.5016 0.9179 0.7247; 0.6677 0.9995 0.9702; 0.8339 0.2494 0.9734; 0.6678 0.1668 0.2173; 0.8374 0.4118 0.2183; 0.6738 0.0018 0.4734; 0.8340 0.2497 0.4692; 0.6727 0.1618 0.7250; 0.8362 0.4141 0.7244; 0.6677 0.4994 0.9707; 0.8349 0.7517 0.9716; 0.8356 0.9230 0.2199; 0.6738 0.5012 0.4718; 0.8357 0.7519 0.4735; 0.6688 0.6729 0.7250; 0.8370 0.9171 0.7242", "Cd": "0.3314 0.9986 0.4713; 0.5011 0.4133 0.7205; 0.3330 0.5017 0.4726; 0.6674 0.6667 0.2211", "O": "0.0025 0.0034 0.2169; 0.1664 0.2519 0.2173; 0.9981 0.1661 0.4747; 0.1502 0.4118 0.4660; 0.0002 0.0029 0.7262; 0.1668 0.2503 0.7252; 0.0005 0.1678 0.9686; 0.1668 0.4173 0.9760; 0.9986 0.4998 0.2174; 0.1655 0.7489 0.2175; 0.9967 0.6636 0.4746; 0.1480 0.9102 0.4688; 0.9994 0.4997 0.7258; 0.1623 0.7511 0.7260; 0.9987 0.6657 0.9695; 0.1654 0.9157 0.9739; 0.3295 0.0012 0.2173; 0.4991 0.2449 0.2166; 0.3324 0.1824 0.4711; 0.5166 0.4097 0.4660; 0.3304 0.9956 0.7258; 0.5008 0.2303 0.7251; 0.3315 0.1657 0.9717; 0.4990 0.4150 0.9733; 0.3343 0.5002 0.2174; 0.4857 0.7600 0.2171; 0.3333 0.6847 0.4737; 0.5169 0.9132 0.4758; 0.3185 0.5090 0.7259; 0.5007 0.7511 0.7269; 0.3331 0.6675 0.9704; 0.4998 0.9189 0.9681; 0.6675 0.0006 0.2171; 0.8355 0.2464 0.2228; 0.6708 0.1650 0.4681; 0.8332 0.4137 0.4714; 0.6698 0.9969 0.7268; 0.8333 0.2495 0.7199; 0.6684 0.1664 0.9743; 0.8341 0.4149 0.9713; 0.6673 0.4841 0.2139; 0.8492 0.7596 0.2249; 0.6696 0.6659 0.4765; 0.8341 0.9160 0.4729; 0.6815 0.5088 0.7284; 0.8364 0.7523 0.7202; 0.6671 0.6682 0.9694; 0.8346 0.9173 0.9714"}}, "run_times": ["one route's r²SCAN+rVV10 relaxations and elastic bands in our DFT code, with starts and steps from PET-MAD (96 atoms): 547 s on 8 vCPUs (AMD EPYC 9755).", "a search for paths with PET-MAD, and its r²SCAN+rVV10 saddles in our DFT code, 2 runs (96 atoms): 2,448 to 3,749 s each on 16 vCPUs (AMD EPYC 9755, Intel Xeon 6975P-C).", "r²SCAN+rVV10 single points in our DFT code, with a search for lower electronic states and Bader charges (96 atoms): 555 s on 8 vCPUs (AMD EPYC 9755).", "the phases, bands and saddle relaxed again in r²SCAN, in our DFT code, with steps from PET-MAD (96 atoms): 660 s on 8 vCPUs (AMD EPYC 9755).", "r²SCAN single points in our DFT code, with a search for lower electronic states (96 atoms): 90 s on 8 vCPUs (AMD EPYC 9755).", "the phases, bands and saddle relaxed again in PBEsol, in our DFT code, with steps from PET-MAD (96 atoms): 468 s on 8 vCPUs (AMD EPYC 9755).", "PBEsol single points in our DFT code, with a search for lower electronic states (96 atoms): 263 s on 8 vCPUs (AMD EPYC 9755).", "the phases, bands and saddle relaxed again in LDA, in our DFT code, with steps from PET-MAD (96 atoms): 434 s on 8 vCPUs (AMD EPYC 9755).", "LDA single points in our DFT code, with a search for lower electronic states (96 atoms): 242 s on 8 vCPUs (AMD EPYC 9755).", "HSE06 single points in our DFT code, with a search for lower electronic states (96 atoms): 30 s on one H100.", "r²SCAN+rVV10 single points in our DFT code, with a search for lower electronic states and Berry phases (96 atoms): 198 s on 8 vCPUs (AMD EPYC 9755).", "r²SCAN single points in our DFT code, with a search for lower electronic states and Berry phases (96 atoms): 246 s on 8 vCPUs (AMD EPYC 9755).", "PBEsol single points in our DFT code, with a search for lower electronic states and Berry phases (96 atoms): 145 s on 8 vCPUs (AMD EPYC 9755).", "LDA single points in our DFT code, with a search for lower electronic states and Berry phases (96 atoms): 160 s on 8 vCPUs (AMD EPYC 9755)."]}